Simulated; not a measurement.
{"material": "amorphous SiO₂/largely crystalline HfO₂ with an oxide layer of 75% Sr and 25% Ba", "family": "dipole layers between amorphous silica and largely crystalline hafnia", "design": {"dopant": "Ba", "codopant": "Sr", "share": 75}, "added_cations_1e14_per_cm2": {"Ba": 1.81, "Sr": 5.44}, "method": "Learned potentials made this structure. NEP89 quenched the two films, and PET-MAD relaxed them, and then, with every mass set to 25 u, melted the middle of the stack at 5000 K, held it at 3200 K for 4.5 ps, cooled it to 1400 K in 9 ps and then to 100 K, and relaxed it. r²SCAN at 500 eV (PAW, Γ point, dipole correction) then relaxed it for up to 12 steps, towards 0.12 eV/Å. Atoms tagged 0 stayed where the potentials put them, and those tagged 2 moved as one body. The undoped stacks' and crystalline oxides' values were calculated beforehand in the DFT code, with the same PAW files. A threshold shift is the vacuum step of a blank, which is the same stack with a layer of HfO₂, less this stack's.", "check_against_measurements": "This method missed its check: for six elements, differences between mean shifts were 0.32 V off, where 0.25 was allowed and predicting no change gives 0.44. That supports a large change's direction, and not its size. The other quantities are unchecked. No measured shift was compared for Ba. Measured with Sr alone, in other stacks: the most negative of five caps of unknown dose (Kirsch et al., Applied Physics Letters, 2008), whose shifts were 0.25 to 0.6 V in size (Sivasubramani et al., VLSI Symposium 2007).", "limits": "There is no silicon channel, gate metal or fixed charge, and the layer was put at the interface by hand. The potentials have no explicit long-range electrostatics. PET-MAD's energies favour large dipoles more than r²SCAN's do, so it probably exaggerates differences between layers. The slab's free faces can set its gap. The melt's height is fixed by an assumed volume for each oxide, which the added thickness mostly repeats.", "note": "This is one small glass. Its step scatters from glass to glass by 0.6 to 1.2 V, depending on the layer, so only the mean of many is a prediction. A state's shares are as the DFT code divides it among the atoms, and another division would give other shares.", "zero_of_the_shifts": "The blank only adds HfO₂ to HfO₂, which should shift nothing, yet its vacuum step lies 0.26 ± 0.05 V from that of the stack with no layer, for an unknown cause. So the zero of these shifts is unsure by about that much, and those from the blank were mostly more negative than the measured ones.", "threshold_shift_of_all_cells_V": {"mean": -1.08, "standard_error": 0.088, "cells": 127, "mean_from_the_stack_with_no_layer": -0.823}, "r2SCAN": {"vacuum_step_hafnia_less_silica_eV": -0.641, "slab_gap_eV": 3.553, "highest_filled_state_shares": {"O": 0.93, "Si": 0.01, "Hf": 0.05, "Sr": 0.01, "Ba": 0.01}, "lowest_empty_state_shares": {"O": 0.55, "Si": 0.01, "Hf": 0.32, "Sr": 0.08, "Ba": 0.04}, "threshold_shift_V": -0.366, "largest_force_left_eV_per_angstrom": 0.113, "dopants": {"Ba": {"effective_coordination_number": 4.81, "oxygen_bond_angstrom": 2.667, "share_of_its_oxygens_on_Si": 0.33, "share_of_its_oxygens_on_Hf": 0.67}, "Sr": {"effective_coordination_number": 5.81, "oxygen_bond_angstrom": 2.541, "share_of_its_oxygens_on_Si": 0.54, "share_of_its_oxygens_on_Hf": 0.46}}, "Si_O_Si_bridges": 44, "oxygens_on_one_Si": 8, "O_O_bonds": 0}, "structure_from_the_learned_potentials": {"cell_angstrom": [10.5, 10.5, 29.0], "elements": "O Si O Si O O O O O O Si O Si O O O O Si O Si O O O Si O O Si O O O O Si Si Si O O Si O Si O O O O O O O Si Si Si O Si O Si Si O Si O O O O Si O Si Si O O O O O O Si O O Hf O O Hf Hf Hf Hf O Hf O O Hf O Hf Hf Hf Hf O Hf O O O Hf O O Hf Hf O O O O O O O O O O O Hf Hf O O O O O Hf O Hf Hf O Hf Hf O O O Hf O O O O O O O Hf O O O O O O O Sr O O O O Sr Ba O O Sr Ba O O Sr Sr Sr", "tags": "0111001110100100101001000110011000001110001100011101000001111011111110112112122221121222211112211221122221221212112122212112111222211211111212111111111111111111", "positions_angstrom": [[3.092, 1.121, 7.509], [2.095, 9.304, 10.751], [5.225, 6.101, 9.797], [6.393, 9.455, 10.859], [2.183, 6.984, 5.718], [3.866, 6.94, 7.759], [1.65, 2.168, 9.616], [9.789, 8.398, 9.64], [3.7, 2.037, 11.278], [9.058, 6.115, 8.427], [4.284, 0.59, 11.885], [5.565, 9.463, 7.351], [1.804, 0.98, 8.475], [0.324, 6.254, 10.516], [3.583, 2.873, 5.695], [0.832, 9.074, 6.357], [7.129, 3.825, 10.429], [8.568, 6.41, 6.917], [1.962, 10.14, 9.394], [7.041, 9.083, 7.912], [3.903, 4.361, 7.992], [2.454, 7.783, 10.483], [1.005, 6.893, 8.03], [4.42, 4.039, 6.478], [9.868, 6.897, 6.027], [5.769, 8.141, 11.544], [8.246, 0.984, 11.753], [9.535, 0.22, 5.348], [8.294, 2.97, 7.978], [1.53, 1.358, 12.269], [5.442, 0.241, 10.775], [8.001, 0.454, 5.881], [0.483, 0.132, 6.083], [3.167, 1.306, 5.904], [6.786, 10.088, 5.143], [8.024, 4.979, 6.294], [2.048, 4.622, 13.211], [5.622, 5.777, 12.488], [8.303, 4.88, 11.115], [7.524, 7.674, 7.159], [7.779, 2.079, 5.703], [0.487, 0.898, 7.53], [6.982, 8.952, 9.48], [8.734, 5.067, 12.63], [7.997, 10.326, 7.41], [5.934, 3.531, 6.685], [3.774, 6.914, 6.114], [8.326, 2.98, 9.595], [2.098, 2.397, 11.157], [3.241, 9.887, 11.715], [7.532, 3.424, 6.626], [3.474, 4.098, 13.686], [3.947, 5.738, 8.865], [5.308, 9.598, 5.754], [4.627, 8.132, 5.403], [0.841, 7.464, 6.506], [4.285, 0.281, 5.336], [9.441, 3.999, 10.254], [9.651, 0.708, 12.509], [0.81, 9.361, 11.788], [0.628, 0.14, 12.791], [4.343, 5.45, 5.65], [10.262, 7.0, 9.115], [5.99, 6.549, 11.159], [8.436, 1.464, 10.192], [2.092, 6.133, 12.501], [1.602, 3.779, 11.823], [2.778, 5.373, 9.934], [7.531, 2.046, 12.641], [1.712, 0.873, 5.272], [1.906, 6.314, 10.894], [4.804, 0.745, 13.37], [3.719, 3.079, 21.85], [6.931, 8.375, 18.16], [6.426, 5.007, 16.596], [8.919, 8.325, 23.805], [1.636, 8.405, 18.371], [10.216, 3.074, 23.433], [2.305, 8.327, 22.332], [4.968, 3.075, 23.434], [6.44, 10.075, 22.042], [6.704, 1.03, 18.524], [7.65, 9.929, 11.795], [8.968, 6.574, 21.847], [9.852, 10.447, 15.771], [8.919, 1.327, 23.804], [10.216, 6.574, 23.432], [10.217, 10.074, 23.433], [7.553, 1.325, 22.329], [7.262, 3.086, 16.03], [2.904, 8.347, 20.065], [3.47, 3.073, 19.676], [4.766, 4.531, 19.138], [8.968, 10.073, 21.847], [3.67, 8.328, 23.808], [6.566, 5.168, 18.52], [0.819, 10.341, 14.322], [3.67, 4.831, 23.809], [2.304, 4.828, 22.333], [3.691, 6.369, 19.607], [5.487, 6.919, 18.858], [0.86, 4.825, 23.855], [3.67, 1.328, 23.807], [8.92, 4.826, 23.805], [1.191, 6.577, 22.044], [8.916, 4.201, 15.731], [8.97, 3.075, 21.846], [6.113, 8.324, 23.853], [9.997, 4.811, 19.131], [6.441, 3.074, 22.044], [5.903, 3.406, 14.699], [4.967, 10.074, 23.434], [1.295, 1.144, 18.058], [5.95, 1.508, 16.703], [6.112, 1.324, 23.855], [7.765, 8.082, 20.118], [1.19, 3.075, 22.045], [1.191, 10.077, 22.045], [7.554, 4.825, 22.329], [7.729, 1.492, 20.202], [2.303, 1.326, 22.333], [9.193, 6.609, 19.785], [8.124, 6.621, 18.006], [7.553, 8.325, 22.33], [3.935, 10.316, 19.798], [2.491, 4.823, 20.221], [4.916, 1.613, 19.506], [3.719, 10.076, 21.849], [4.967, 6.574, 23.433], [6.44, 6.574, 22.042], [3.719, 6.578, 21.849], [7.69, 4.898, 20.232], [7.869, 10.11, 17.609], [0.862, 8.325, 23.857], [0.724, 1.674, 16.273], [10.323, 2.028, 18.942], [8.943, 3.149, 19.741], [2.612, 6.741, 17.913], [0.212, 7.776, 19.466], [0.862, 1.324, 23.857], [2.807, 10.137, 18.146], [6.112, 4.824, 23.855], [5.632, 9.752, 18.947], [2.422, 1.282, 20.177], [9.288, 7.912, 11.947], [0.401, 9.74, 17.389], [8.498, 1.398, 15.414], [6.376, 8.027, 16.238], [2.57, 2.773, 17.908], [6.696, 10.189, 15.011], [3.705, 2.067, 15.389], [8.933, 8.939, 14.859], [7.487, 3.131, 18.207], [8.27, 6.559, 15.537], [4.776, 5.971, 14.966], [1.034, 4.554, 14.437], [7.61, 6.365, 10.787], [5.558, 3.377, 12.397], [9.677, 3.109, 13.73], [0.524, 4.154, 16.959]]}, "structure_after_r2SCAN": {"cell_angstrom": [10.5, 10.5, 29.0], "elements": "O Si O Si O O O O O O Si O Si O O O O Si O Si O O O Si O O Si O O O O Si Si Si O O Si O Si O O O O O O O Si Si Si O Si O Si Si O Si O O O O Si O Si Si O O O O O O Si O O Hf O O Hf Hf Hf Hf O Hf O O Hf O Hf Hf Hf Hf O Hf O O O Hf O O Hf Hf O O O O O O O O O O O Hf Hf O O O O O Hf O Hf Hf O Hf Hf O O O Hf O O O O O O O Hf O O O O O O O Sr O O O O Sr Ba O O Sr Ba O O Sr Sr Sr", "tags": "0111001110100100101001000110011000001110001100011101000001111011111110112112122221121222211112211221122221221212112122212112111222211211111212111111111111111111", "positions_angstrom": [[3.092, 1.121, 7.509], [2.113, 9.235, 10.572], [5.188, 6.128, 9.85], [6.462, 9.465, 10.832], [2.183, 6.984, 5.718], [3.866, 6.94, 7.759], [1.608, 2.033, 9.716], [9.801, 8.397, 9.647], [3.734, 2.002, 11.23], [9.058, 6.115, 8.427], [4.334, 0.521, 11.736], [5.565, 9.463, 7.351], [1.804, 0.98, 8.475], [0.303, 6.212, 10.491], [3.583, 2.873, 5.695], [0.832, 9.074, 6.357], [7.096, 3.872, 10.362], [8.568, 6.41, 6.917], [1.963, 10.032, 9.203], [7.041, 9.083, 7.912], [3.903, 4.361, 7.992], [2.457, 7.698, 10.394], [1.005, 6.893, 8.03], [4.42, 4.039, 6.478], [9.868, 6.897, 6.027], [5.808, 8.186, 11.554], [8.289, 1.002, 11.641], [9.535, 0.22, 5.348], [8.294, 2.97, 7.978], [1.72, 1.248, 12.459], [5.546, 0.273, 10.662], [8.001, 0.454, 5.881], [0.483, 0.132, 6.083], [3.167, 1.306, 5.904], [6.786, 10.088, 5.143], [8.024, 4.979, 6.294], [2.007, 4.564, 13.163], [5.642, 5.833, 12.559], [8.276, 4.873, 11.121], [7.524, 7.674, 7.159], [7.779, 2.079, 5.703], [0.487, 0.898, 7.53], [7.027, 8.906, 9.47], [8.689, 5.035, 12.649], [7.997, 10.326, 7.41], [5.934, 3.531, 6.685], [3.774, 6.914, 6.114], [8.293, 2.986, 9.585], [2.116, 2.288, 11.236], [3.318, 9.833, 11.433], [7.532, 3.424, 6.626], [3.441, 4.049, 13.602], [3.947, 5.738, 8.865], [5.308, 9.598, 5.754], [4.627, 8.132, 5.403], [0.841, 7.464, 6.506], [4.285, 0.281, 5.336], [9.416, 3.96, 10.296], [9.797, 0.807, 12.201], [0.87, 9.349, 11.632], [0.642, 0.061, 12.689], [4.343, 5.45, 5.65], [10.255, 7.003, 9.114], [5.988, 6.579, 11.206], [8.358, 1.44, 10.067], [2.059, 6.064, 12.447], [1.524, 3.66, 11.83], [2.766, 5.299, 9.908], [7.609, 2.112, 12.5], [1.712, 0.873, 5.272], [1.886, 6.257, 10.843], [4.805, 0.514, 13.235], [3.602, 2.747, 21.549], [6.83, 8.042, 17.887], [6.242, 4.695, 16.296], [8.802, 7.993, 23.504], [1.542, 8.074, 18.063], [10.099, 2.742, 23.132], [2.188, 7.995, 22.031], [4.851, 2.743, 23.134], [6.323, 9.743, 21.742], [6.576, 0.687, 18.254], [7.709, 9.948, 11.774], [8.852, 6.242, 21.546], [9.584, 10.095, 15.61], [8.802, 0.995, 23.504], [10.099, 6.242, 23.132], [10.1, 9.742, 23.133], [7.436, 0.992, 22.028], [7.148, 2.715, 15.768], [2.77, 8.009, 19.756], [3.356, 2.741, 19.379], [4.638, 4.204, 18.828], [8.851, 9.741, 21.546], [3.553, 7.995, 23.507], [6.45, 4.823, 18.209], [0.564, 9.981, 14.14], [3.553, 4.499, 23.508], [2.187, 4.496, 22.032], [3.584, 6.034, 19.32], [5.369, 6.581, 18.554], [0.744, 4.493, 23.554], [3.553, 0.996, 23.506], [8.803, 4.494, 23.505], [1.074, 6.244, 21.743], [8.789, 3.884, 15.562], [8.853, 2.743, 21.546], [5.996, 7.992, 23.552], [9.873, 4.475, 18.89], [6.324, 2.742, 21.743], [5.77, 3.004, 14.495], [4.85, 9.742, 23.133], [1.154, 0.816, 17.754], [5.83, 1.15, 16.455], [5.995, 0.992, 23.555], [7.656, 7.762, 19.815], [1.074, 2.743, 21.745], [1.074, 9.745, 21.744], [7.437, 4.492, 22.028], [7.621, 1.147, 19.911], [2.186, 0.994, 22.032], [9.063, 6.267, 19.487], [7.99, 6.284, 17.698], [7.436, 7.993, 22.029], [3.811, 9.992, 19.492], [2.374, 4.497, 19.912], [4.803, 1.28, 19.216], [3.602, 9.744, 21.548], [4.85, 6.242, 23.132], [6.323, 6.242, 21.741], [3.603, 6.246, 21.548], [7.56, 4.571, 19.936], [7.806, 9.773, 17.278], [0.745, 7.993, 23.556], [0.502, 1.379, 16.017], [10.222, 1.715, 18.694], [8.813, 2.811, 19.463], [2.559, 6.433, 17.556], [0.122, 7.37, 19.114], [0.745, 0.992, 23.556], [2.713, 9.816, 17.826], [5.995, 4.492, 23.554], [5.534, 9.417, 18.672], [2.309, 0.949, 19.874], [9.346, 7.9, 12.04], [0.281, 9.421, 17.149], [8.327, 1.066, 15.117], [6.157, 7.739, 15.984], [2.448, 2.453, 17.616], [6.499, 9.86, 14.741], [3.617, 1.866, 15.162], [8.744, 8.605, 14.579], [7.349, 2.795, 17.933], [7.996, 6.139, 15.113], [4.409, 6.006, 15.14], [0.988, 4.52, 14.385], [7.607, 6.373, 10.817], [5.535, 3.424, 12.3], [9.715, 2.98, 13.62], [0.424, 3.9, 16.797]]}, "run_times": ["melt and quench of 2 cells with the learned potential PET-MAD, 64 runs (160 atoms): 2,636 to 7,212 s each on 4 vCPUs (AMD EPYC, Intel Xeon).", "r²SCAN relaxation, 127 runs (160 atoms): 93 to 1,221 s each on 16 vCPUs (AMD EPYC, Intel Xeon).", "HSE06 single point, 4 runs (160 atoms): 686 to 1,504 s each on 16 vCPUs (AMD EPYC, Intel Xeon)."]}